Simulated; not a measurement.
{"series": "Loss of X from HfCl2X2 as a radical, in the gas", "what_changes": "the ligand X", "about": "These values are gathered from the members' own records, and the series may have further members that aren't given here. A pair of members is compared in the methods that have both. The methods disagree on it if two put it in opposite orders, each by more than any stated margin, and it's otherwise too close to tell if one is within that margin. Signs are counted likewise. A percentage is null where the mean size is within the margin. Agreement between methods doesn't show that they're right.", "quantities": [{"quantity": "the reaction's enthalpy at 298 K, in kJ/mol", "methods_and_checks": ["Single points, in Gaussian bases, on PBE0-D3(BJ) structures, with shared vibrational and spin–orbit terms. CCSD(T) is in a triple-zeta basis, with MP2's correction to quadruple zeta. A member may never have been made. The check that follows covers only the members that are marked as within it. On 30 measured transition metals' bond enthalpies (nearly all to F, Cl or methyl, and none of them to Zr or Hf), ωB97M-V is off by a mean of 18 kJ/mol (4.8%), and passes the marks that were set beforehand."], "members": [{"member": "HfCp2Cl2 (X = Cp)", "ωB97M-V": 387.9, "PBE0-D3(BJ)": 374.1, "r²SCAN-D4": 358.8, "ωB97M(2)": 403.8, "CCSD(T)": 390.3}, {"member": "HfF2Cl2 (X = F)", "ωB97M-V": 660.5, "PBE0-D3(BJ)": 646.1, "r²SCAN-D4": 660.5, "ωB97M(2)": 657.3, "CCSD(T)": 668.7}, {"member": "HfCl2(NH2)2 (X = NH2, amido)", "ωB97M-V": 444.2, "PBE0-D3(BJ)": 431.2, "r²SCAN-D4": 425.3, "ωB97M(2)": 445.2, "CCSD(T)": 442.5}, {"member": "HfCl2(NMe2)2 (X = NMe2, dimethylamido)", "ωB97M-V": 396.1, "PBE0-D3(BJ)": 382.5, "r²SCAN-D4": 374.1, "ωB97M(2)": 404.7, "CCSD(T)": 404.7}, {"member": "HfCl2(OH)2 (X = OH, hydroxo)", "ωB97M-V": 549.9, "PBE0-D3(BJ)": 534.5, "r²SCAN-D4": 538.3, "ωB97M(2)": 550.4, "CCSD(T)": 556.7}, {"member": "HfCl2(OiPr)2 (X = OiPr, isopropoxo)", "ωB97M-V": 511.7, "PBE0-D3(BJ)": 495.1, "r²SCAN-D4": 492.0, "ωB97M(2)": 518.5, "CCSD(T)": 528.6}], "agreement": {"margin": 4.0, "all methods": {"on_each_member's_sign": {"agree": 6, "disagree": 0}, "on_each_pair's_order": {"agree": 14, "disagree": 0, "too_close_to_tell": 1}}, "PBE0-D3(BJ) against ωB97M-V": {"on_each_member's_sign": {"agree": 6, "disagree": 0}, "on_each_pair's_order": {"agree": 15, "disagree": 0}, "mean_difference": -14.5, "mean_absolute_difference_as_percent_of_the_mean_size": 2.9, "mean_absolute_difference_in_changes_between_members_as_percent_of_their_mean_size": 1.3}, "r²SCAN-D4 against ωB97M-V": {"on_each_member's_sign": {"agree": 6, "disagree": 0}, "on_each_pair's_order": {"agree": 15, "disagree": 0}, "mean_difference": -16.9, "mean_absolute_difference_as_percent_of_the_mean_size": 3.4, "mean_absolute_difference_in_changes_between_members_as_percent_of_their_mean_size": 9.4}, "ωB97M(2) against ωB97M-V": {"on_each_member's_sign": {"agree": 6, "disagree": 0}, "on_each_pair's_order": {"agree": 14, "disagree": 0, "too_close_to_tell": 1}, "mean_difference": 4.93, "mean_absolute_difference_as_percent_of_the_mean_size": 1.2, "mean_absolute_difference_in_changes_between_members_as_percent_of_their_mean_size": 6.6}, "CCSD(T) against ωB97M-V": {"on_each_member's_sign": {"agree": 6, "disagree": 0}, "on_each_pair's_order": {"agree": 15, "disagree": 0}, "mean_difference": 6.87, "mean_absolute_difference_as_percent_of_the_mean_size": 1.5, "mean_absolute_difference_in_changes_between_members_as_percent_of_their_mean_size": 6.0}}}, {"quantity": "the length of the bond that breaks, in Å", "methods_and_checks": ["Relaxed in PBE0-D3(BJ), in the DFT code. On 33 measured gas-phase bond lengths, PBE0-D3(BJ) is off by a mean of 0.009 Å (0.5%), and passes the marks that were set beforehand."], "members": [{"member": "HfF2Cl2 (X = F)", "PBE0-D3(BJ)": 1.876}, {"member": "HfCl2(NH2)2 (X = NH2, amido)", "PBE0-D3(BJ)": 1.999}, {"member": "HfCl2(NMe2)2 (X = NMe2, dimethylamido)", "PBE0-D3(BJ)": 1.991}, {"member": "HfCl2(OH)2 (X = OH, hydroxo)", "PBE0-D3(BJ)": 1.886}, {"member": "HfCl2(OiPr)2 (X = OiPr, isopropoxo)", "PBE0-D3(BJ)": 1.879}]}]}